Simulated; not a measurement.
{"formula": "Ti5Ga3", "space_group": "I4/mcm", "property": "orbital make-up of the electronic states", "method": {"name": "r²SCAN, with Löwdin's projections of the states", "program": "our DFT code", "known_error": "In our tests on 61 crystals, our DFT code and VASP agreed within 0.05 eV on a centre and 1 point on a share nine times in ten, but another choice of orbitals often changes a share by 10 to 60% of itself, and typically moves a centre by 0.1 eV, or by 0.3 for an early metal's d and 0.7 for a metal's p."}, "notes": ["Our DFT code projects the states on free atoms' orbitals, made orthogonal by Löwdin's method, and our own script averages over energy, so counts and shares are approximate.", "A shell's centre is the mean energy of the middle 80% of its filled states, over all its element's atoms, and its marks are the means around their 10% and 90% points. Its count includes its share of the bonds, so a formally empty shell has one too.", "Energies are from the Fermi level, and states are counted down to −17 eV. A shell may have gaps between its marks, so its centre is a mean and needn't be a level. Weight in a distant band can pull a mark far out, and the centre too.", "Densities of states are of both spins, and are converged to about 5%, except beside narrow peaks and in dips. Those at the Fermi level are averaged over about 0.1 eV, so beside a steep edge they take in its tail.", "The rest of the states lies in shells that aren't named, such as most elements' outer s, or in no orbital, as between the atoms. Most metals' empty p shells aren't projected on, so their neighbours' counts and shares take in part of that weight.", "The remaining notes are on the crystal's structure and ground state.", "r²SCAN can give a metal moments that are too large, or that the real one lacks, and can choose the wrong order."], "caution": "The crystal's structure or ground state is in some doubt; see the notes after the results.", "values": {"filled_shells": {"Ti 3d": {"electrons_per_atom": 2.9, "centre_eV": -1.4, "lower_mark_eV": -4.0, "upper_mark_eV": -0.4}, "Ga 4s": {"electrons_per_atom": 1.2, "centre_eV": -6.79, "lower_mark_eV": -8.6, "upper_mark_eV": -3.5}, "Ga 4p": {"electrons_per_atom": 2.7, "centre_eV": -2.42, "lower_mark_eV": -5.5, "upper_mark_eV": -0.9}}, "states_at_the_fermi_level_per_eV_per_atom": 0.47, "mean_states_per_eV_per_atom_in_ranges_from_the_fermi_level": {"−1.5 to 0 eV": 0.98, "−0.3 to 0 eV": 0.48, "0 to 0.3 eV": 0.78, "0 to 1.5 eV": 0.89}, "shares_at_the_fermi_level_percent": {"Ti 3d": 84, "Ga 4p": 10, "Ga 4s": 1, "the rest": 6}, "states_at_the_fermi_level_per_eV_per_atom_of_its_element": {"Ti 3d": 0.62, "Ga 4s": 0.007, "Ga 4p": 0.13}}, "structure": {"cell": {"a": 10.221, "c": 4.963}, "sites": [["Ti", "4b", 0, 0.5, 0.25], ["Ti", "16k", 0.0783, 0.2233, 0], ["Ga", "4a", 0, 0, 0.25], ["Ga", "8h", 0.1633, 0.6633, 0]], "relaxed_in": "r²SCAN", "starting_structure": "a calculated one from the Materials Project"}, "ground_state": {"method": "r²SCAN", "program": "our DFT code", "energy_above_hull_meV_per_atom": 0, "magnetic_order": "antiferromagnetic", "kind_of_order_is_decided_in_this_method": false}, "notes_on_the_results": {"notes": ["Within 1.5 eV of the Fermi level the density of states, per eV and atom and averaged over about 0.1 eV, is highest (1.49) at −1.05 eV. It stays above half of that from −1.88 to −0.38 eV. Within 1.5 eV of the Fermi level it is lowest (0.42) at −0.05 eV.", "The remaining notes are on the crystal's structure and ground state.", "Learned potentials relaxed some other structures of this formula and put them higher, and DFT didn't calculate them, so one may still be lower.", "The magnetic order is undecided, since the lowest states are too close to rank with confidence.", "In its magnetic order, a distortion shifts atoms by up to 0.01 Å, which is averaged out in the structure that is given."]}, "run_times": {"this_property": ["Our DFT code, r²SCAN single point with density of states (32 atoms, 192 k-points, 980-point k-mesh for the density of states, spin-polarised): 4.2 min on 16 vCPUs (AMD EPYC)."]}}